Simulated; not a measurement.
{"formula": "Ti2VPt9", "space_group": "P4/mmm", "property": "relaxed structure and formation energy", "method": {"name": "r²SCAN", "program": "our DFT code", "known_error": "On magnetic metals in our tests, it missed measured formation enthalpies by 0.08 eV per atom and volumes by 2% on average. Its competing phases and elements may have used any of our builds. Put on one zero, their energies agreed within 0.13 meV per atom in nine of ten, but about one magnetic run in fifty ended in another state."}, "notes": ["A learned potential took the relaxation's first steps, and DFT finished it. No distortion of lower symmetry was looked for, except any that an order of spins or orbitals brings, so the crystal may be unstable against one.", "The values with spin–orbit coupling rest on a further run, with no atom moved and the spins started along c. All the others leave it out. In our tests on six compounds, our DFT code and VASP differed by 0.01 eV per atom on average in the coupling's effect on the formation energy.", "The hull is built from a list of measured and predicted phases of these elements, in the same method. Most of those were relaxed by a learned potential and then loosely by DFT, which in a few left the potential's cell as it was.", "In our tests the cohesive energies of 22 transition metals missed by 0.4 eV per atom on average, and a compound carries its elements' errors in proportion.", "The states at the Fermi level are averaged over about 0.1 eV.", "A label such as Pt1 counts that element's sites, in the structure's order.", "The formation energy is relative to ω-Ti (lower in r²SCAN than its usual form), bcc V and fcc Pt.", "Our list of phases has no other structure of this formula, so none was compared.", "r²SCAN can give a metal moments that are too large, or that the real one lacks, and can choose the wrong order."], "caution": "Some of these results are doubtful; see the notes after them.", "structure": {"cell": {"a": 3.915, "c": 11.748}, "sites": [["Ti", "2g", 0, 0, 0.3313], ["V", "1a", 0, 0, 0], ["Pt", "1c", 0.5, 0.5, 0], ["Pt", "2e", 0, 0.5, 0.5], ["Pt", "2h", 0.5, 0.5, 0.3338], ["Pt", "4i", 0, 0.5, 0.1679]], "relaxed_in": "r²SCAN", "before_relaxation": {"source": "a calculated one from the Alexandria database", "space_group": "P4/mmm", "cell": {"a": 3.935, "c": 11.843}, "sites": [["Ti", "2g", 0, 0, 0.3317], ["V", "1a", 0, 0, 0], ["Pt", "1c", 0.5, 0.5, 0], ["Pt", "2e", 0, 0.5, 0.5], ["Pt", "2h", 0.5, 0.5, 0.3334], ["Pt", "4i", 0, 0.5, 0.167]]}}, "values": {"formation_energy_eV_per_atom": -0.789, "energy_above_hull_meV_per_atom": 0, "cohesive_energy_eV_per_atom": 6.22, "band_gap_eV": 0.0, "states_at_fermi_level_per_eV_per_atom": 0.43, "unenhanced_sommerfeld_coefficient_mJ_per_K2_per_mol_of_atoms": 1.02, "density_g_per_cm3": 17.54, "volume_Å3_per_atom": 15.01, "magnetic_order": "ferromagnetic", "kind_of_order_is_decided_in_this_method": false, "net_moment_μB_per_formula_unit": 1.79, "formation_energy_with_spin_orbit_eV_per_atom": -0.769, "band_gap_with_spin_orbit_eV": 0.0, "states_at_fermi_level_with_spin_orbit_per_eV_per_atom": 0.43, "dimensions_of_bonding": 3, "is_polar": false, "nearest_neighbours_Å": {"Ti–Pt": 2.74, "Pt–Pt": 2.76, "V–Pt": 2.77}, "neighbours": {"Ti": "12 Pt (4 at 2.74, 4 at 2.77 and 4 at 2.79 Å) [cuboctahedron]", "V": "12 Pt (4 at 2.77 and 8 at 2.78 Å) [cuboctahedron]", "Pt1": "4 V at 2.77 Å and 8 Pt at 2.78 Å [cuboctahedron]", "Pt2": "8 Pt (4 at 2.76 and 4 at 2.77 Å) and 4 Ti at 2.79 Å [cuboctahedron]", "Pt3": "8 Pt at 2.76 Å and 4 Ti at 2.77 Å [cuboctahedron]", "Pt4": "2 Ti at 2.74 Å, 8 Pt (2 at 2.76, 4 at 2.77 and 2 at 2.78 Å) and 2 V at 2.78 Å [cuboctahedron]"}, "shortest_distances_of_other_pairs_Å": {"Ti–V": 3.89, "Ti–Ti": 3.92, "V–V": 3.92}, "lowest_mixture_of_other_formulas": [{"formula": "TiPt3", "space_group": "P-3m1", "share_of_atoms": 0.667, "formation_energy_eV_per_atom": -0.921, "structure_is_from": "the Materials Project"}, {"formula": "VPt3", "space_group": "Pm-3m", "share_of_atoms": 0.333, "formation_energy_eV_per_atom": -0.524, "structure_is_from": "the Materials Project"}], "energy_above_that_mixture_meV_per_atom": 0}, "notes_on_the_results": {"notes": ["The magnetic order is undecided, since the lowest states are too close to rank with confidence."]}, "run_times": {"relaxation_and_ground_state": ["The learned potential PET-OMat, first guess at the structure, which DFT may not use (12 atoms): 10 s on 4 vCPUs (Intel Xeon).", "Our DFT code, r²SCAN single point, 3 runs (12 atoms): from 12 s (50 k-points, spin-polarised) to 23 s (256 k-points, spin-polarised, light settings) on 4 vCPUs, summing to 47 s.", "Our DFT code, r²SCAN single point, 9 runs (spin-polarised): from 11 s (12 atoms, 648 k-points) to 64 s (48 atoms, 64 k-points, light settings) on 16 vCPUs, summing to 4.0 min.", "Our DFT code, r²SCAN relaxation (12 atoms, 196 k-points, spin-polarised, 5 steps): 17 s on 16 vCPUs (Intel Xeon).", "Our DFT code, r²SCAN single point with band energies (12 atoms, 648 k-points, bands at 126 k-points, spin-polarised): 29 s on 16 vCPUs (Intel Xeon).", "Our DFT code, r²SCAN single point with density of states (12 atoms, 128 k-points, 1,024-point k-mesh for the density of states, spin-polarised): 12 s on 16 vCPUs (AMD EPYC).", "Our DFT code, r²SCAN+SOC single point with density of states (12 atoms, 128 k-points, 1,024-point k-mesh for the density of states): 68 s on 16 vCPUs (Intel Xeon).", "Together these used 1.7 vCPU-hours."]}}